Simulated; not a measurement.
{"formula": "MgNbB4", "space_group": "Immm", "property": "orbital make-up of the electronic states", "method": {"name": "r²SCAN, with Löwdin's projections of the states", "program": "our DFT code", "known_error": "In our tests on 61 crystals, our DFT code and VASP agreed within 0.05 eV on a centre and 1 point on a share nine times in ten, but another choice of orbitals often changes a share by 10 to 60% of itself, and typically moves a centre by 0.1 eV, or by 0.3 for an early metal's d and 0.7 for a metal's p."}, "notes": ["Our DFT code projects the states on free atoms' orbitals, made orthogonal by Löwdin's method, and our own script averages over energy, so counts and shares are approximate.", "A shell's centre is the mean energy of the middle 80% of its filled states, over all its element's atoms, and its marks are the means around their 10% and 90% points. Its count includes its share of the bonds, so a formally empty shell has one too.", "Energies are from the Fermi level, and states are counted down to −17 eV. A shell may have gaps between its marks, so its centre is a mean and needn't be a level. Weight in a distant band can pull a mark far out, and the centre too.", "Densities of states are of both spins, and are converged to about 5%, except beside narrow peaks and in dips. Those at the Fermi level are averaged over about 0.1 eV, so beside a steep edge they take in its tail.", "The rest of the states lies in shells that aren't named, such as most elements' outer s, or in no orbital, as between the atoms. Most metals' empty p shells aren't projected on, so their neighbours' counts and shares take in part of that weight."], "structure": {"cell": {"a": 3.059, "b": 5.316, "c": 6.833}, "sites": [["Mg", "2a", 0, 0, 0], ["Nb", "2c", 0.5, 0.5, 0], ["B", "8l", 0, 0.3349, 0.2506]], "relaxed_in": "r²SCAN", "starting_structure": "a calculated one from the Open Quantum Materials Database"}, "values": {"filled_shells": {"Nb 4d": {"electrons_per_atom": 4.1, "centre_eV": -3.53, "lower_mark_eV": -8.8, "upper_mark_eV": -0.7}, "B 2p": {"electrons_per_atom": 2.7, "centre_eV": -4.63, "lower_mark_eV": -9.4, "upper_mark_eV": -1.5}}, "states_at_the_fermi_level_per_eV_per_atom": 0.19, "mean_states_per_eV_per_atom_in_ranges_from_the_fermi_level": {"−1.5 to 0 eV": 0.22, "−0.3 to 0 eV": 0.18, "0 to 0.3 eV": 0.18, "0 to 1.5 eV": 0.2}, "shares_at_the_fermi_level_percent": {"Nb 4d": 57, "B 2p": 35, "the rest": 7}, "states_at_the_fermi_level_per_eV_per_atom_of_its_element": {"Nb 4d": 0.64, "B 2p": 0.099}}, "ground_state": {"method": "r²SCAN", "program": "our DFT code", "energy_above_hull_meV_per_atom": 11, "magnetic_order": "none"}, "notes_on_the_results": {"notes": ["Within 1.5 eV of the Fermi level the density of states, per eV and atom and averaged over about 0.1 eV, is highest (0.32) at the lower end of that range. Within 1.5 eV of the Fermi level it is lowest (0.15) at +0.65 eV."]}, "run_times": {"this_property": ["Our DFT code, r²SCAN single point with density of states (6 atoms, 13×13×13 k-mesh, 25×25×25 k-mesh for the density of states): 22 s on 16 vCPUs (AMD EPYC)."]}}